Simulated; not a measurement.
{"formula": "La3Pt2Ga4", "space_group": "C2/m", "property": "orbital make-up of the electronic states", "method": {"name": "r²SCAN, with Löwdin's projections of the states", "program": "our DFT code", "known_error": "In our tests on 61 crystals, our DFT code and VASP agreed within 0.05 eV on a centre and 1 point on a share nine times in ten, but another choice of orbitals often changes a share by 10 to 60% of itself, and typically moves a centre by 0.1 eV, or by 0.3 for an early metal's d and 0.7 for a metal's p."}, "notes": ["Our DFT code projects the states on free atoms' orbitals, made orthogonal by Löwdin's method, and our own script averages over energy, so counts and shares are approximate.", "A shell's centre is the mean energy of the middle 80% of its filled states, over all its element's atoms, and its marks are the means around their 10% and 90% points. Its count includes its share of the bonds, so a formally empty shell has one too.", "Energies are from the Fermi level, and states are counted down to −12 eV, or −17 for La 5d, Ga 4s and Ga 4p. A shell may have gaps between its marks, so its centre is a mean and needn't be a level. Weight in a distant band can pull a mark far out, and the centre too.", "Densities of states are of both spins, and are converged to about 5%, except beside narrow peaks and in dips. Those at the Fermi level are averaged over about 0.1 eV, so beside a steep edge they take in its tail.", "The rest of the states lies in shells that aren't named, such as most elements' outer s, or in no orbital, as between the atoms. Most metals' empty p shells aren't projected on, so their neighbours' counts and shares take in part of that weight.", "The d shell of La is wide enough to take in part of the neighbours' states, so its weight in the filled states and at the Fermi level can be too high.", "The f shell of La is empty in the free atom, so its count is mixed in from other states, and its weight in the filled states and at the Fermi level depends much on the projection.", "These states are calculated without spin–orbit coupling, which would split Pt 5d."], "structure": {"cell": {"a": 11.17, "b": 4.314, "c": 9.165, "beta": 110.35}, "sites": [["La", "2a", 0, 0, 0], ["La", "4i", 0.3893, 0, 0.3114], ["Pt", "4i", 0.3357, 0, 0.699], ["Ga", "4i", 0.1399, 0, 0.431], ["Ga", "4i", 0.2726, 0, 0.9383]], "relaxed_in": "r²SCAN", "starting_structure": "a calculated one from the Alexandria database"}, "values": {"filled_shells": {"La 5d": {"electrons_per_atom": 2.0, "centre_eV": -2.27, "lower_mark_eV": -6.5, "upper_mark_eV": -0.3}, "La 4f": {"electrons_per_atom": 0.2, "centre_eV": -1.63, "lower_mark_eV": -4.6, "upper_mark_eV": -0.2}, "Pt 5d": {"electrons_per_atom": 8.9, "centre_eV": -3.52, "lower_mark_eV": -4.8, "upper_mark_eV": -2.2}, "Ga 4s": {"electrons_per_atom": 1.1, "centre_eV": -6.45, "lower_mark_eV": -8.3, "upper_mark_eV": -2.1}, "Ga 4p": {"electrons_per_atom": 2.1, "centre_eV": -2.43, "lower_mark_eV": -5.9, "upper_mark_eV": -0.4}}, "states_at_the_fermi_level_per_eV_per_atom": 0.66, "mean_states_per_eV_per_atom_in_ranges_from_the_fermi_level": {"−1.5 to 0 eV": 0.62, "−0.3 to 0 eV": 0.69, "0 to 0.3 eV": 0.66, "0 to 1.5 eV": 0.63}, "shares_at_the_fermi_level_percent": {"La 5d": 42, "Ga 4p": 36, "Pt 5d": 8, "La 4f": 5, "Ga 4s": 3, "the rest": 7}, "states_at_the_fermi_level_per_eV_per_atom_of_its_element": {"La 5d": 0.83, "La 4f": 0.093, "Pt 5d": 0.23, "Ga 4s": 0.041, "Ga 4p": 0.53}}, "ground_state": {"method": "r²SCAN", "program": "our DFT code", "energy_above_hull_meV_per_atom": 73, "magnetic_order": "none"}, "notes_on_the_results": {"notes": ["Within 1.5 eV of the Fermi level the density of states, per eV and atom and averaged over about 0.1 eV, is highest (0.85) at +0.45 eV. It stays above half of that from −1.68 to +1.18 eV, which reaches beyond those 1.5 eV. Within 1.5 eV of the Fermi level it is lowest (0.39) at +1.25 eV.", "The remaining notes are on the crystal's structure and ground state.", "Another structure of this formula, one from Alexandria in space group C2/m too but with its atoms arranged differently, lies 62 meV per atom below the crystal."]}, "run_times": {"this_property": ["Our DFT code, r²SCAN single point with density of states (9 atoms, 324 k-points, 2,312-point k-mesh for the density of states): 35 s on 16 vCPUs (AMD EPYC)."]}}